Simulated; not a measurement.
{"property": "formation energy and charge levels of a defect in a 2D semiconductor or insulator", "host": "monolayer PdSe₂ (pentagonal)", "formula": "PdSe2", "defect": "an adatom of O", "symbol": "O_ad", "series": ["Adatoms on monolayer PdSe₂, with what is put in changing", "Monolayers with O as an adatom, with the host changing"], "method": "Plane-wave PAW DFT in our DFT code, on a free-standing monolayer that repeats only in its plane, with no symmetry and no vibrations. r²SCAN+rVV10 made 109 rough relaxations in a cell of 48 sites at one k-point, from different sites, remade bonds, random moves and net spins, and from the lowest neutral shapes among 120 relaxations in the learned potential PET-MAD and in another. r²SCAN+rVV10 relaxed the lowest few at each charge in the main cell of 72 sites at Γ, and HSE06, which has no dispersion here, relaxed the lowest few of those, and each charge's shape at the next. r²SCAN+rVV10 also tried HSE06's lowest. rev-vdW-DF2 relaxed only r²SCAN+rVV10's lowest, or failing that HSE06's. Each of these three functionals has its own lattice, which is held. Forces were brought under 0.025 eV/Å. The charges from −2 to +2 were tried. The screened hybrid is a single point on HSE06's structure. It is r²SCAN with a share of exact exchange that follows the sheet's calculated screening, from 7% at short range to 100% at long range. Spin–orbit coupling is only in the values that name it, which are single points with any moment along the normal. Each listed charge's lowest state in the main cell was tested by our DFT code's search for lower electronic states. A charged cell is corrected to a lone defect by our own form of the dielectric-slab correction (after Komsa and others, Phys. Rev. X 4, 031044), with r²SCAN+rVV10's static polarisabilities and the far atoms' potentials.", "lab_check_and_known_error": "This kind missed its lab check for levels, sites and ionisation energies, and passed it for the type of doping. The levels were measured by tunnelling in Mo and W dichalcogenides on substrates, while these sheets are free, and are themselves uncertain by 0.1 to 0.35 eV. With spin–orbit shifts added, HSE06's one-electron levels missed 21 measured depths by 0.30 eV on average (14% of the gap, against a mark of 10%), mostly by being shallower, and ordered 87% of clearly different pairs rightly. Its charge transition levels missed 12 by 0.29 eV (15%), the screened hybrid's by 0.27 (14%), and both ordered only 55% rightly. HSE06 had the measured type of doping in 24 of 26 cases, and the site, shape or spin in 10 of 14, some of them measured on thicker crystals, and two hosts' ionisation energies missed by 3% on average. Before doubtful measurements were set aside those were 25 of 29, 10 of 15 and, for three hosts, 6%. No formation energy was checked against a measurement. In r²SCAN+rVV10, and mostly in Mo and W dichalcogenides, a cell about twice as large moved formation energies and levels by 0.02 eV on average (under 1% of the mean energy or gap), though a shallow carrier's can move by 0.2. In that functional VASP repeated 49 formation energies to 0.02 eV on average (0.7% of their mean size), and 99 levels to under 0.01 eV (0.3% of the gap). In 59 cases from across this kind, a search with three times the starts found an HSE06 state that was over 0.1 eV lower (4% of a typical gap) at 10 of 195 charges, by up to 0.85 eV, though at none in a Mo or W dichalcogenide.", "definitions": "A defect counts as named while its guests stay near their sites and no other atom leaves its own by most of a bond. Other defects of the same atoms, such as swaps, weren't searched in full. Charge transition levels are thermodynamic, between the lowest shapes and spins found at each charge, and include the weakly screened energy of charging a sheet in vacuum. Of the band gaps, only the screened hybrid's and G₀W₀'s have that energy too, so a level just beyond another method's edge (a negative depth) can be inside a free sheet's gap. The screened hybrid's depths can be a few tenths of an eV too large, as its gap is mostly wider than G₀W₀'s and lacks spin–orbit coupling. A substrate or a dielectric would narrow the gap, and make donors and acceptors shallower. A carrier spreads over the cell if its mean weight on the outer half of the atoms is over 60% of that on all. A charge that is only such a carrier isn't counted, and a method that doesn't hold a charge has no value for its levels. A defect that is positive at mid-gap acts as a donor, and one that is negative as an acceptor, while a neutral one may still be a deep trap. There two charges are given where a level lies within 0.1 eV, and a neutral defect's spread carrier counts as given up. The screening length is 2π times the in-plane polarisability. One-electron levels are Kohn–Sham eigenvalues above that method's valence band, aligned by the far atoms with no charge correction. They're among the ten bands on either side of the last filled one, less those that spread over the cell. Without spin or spin–orbit coupling each holds two electrons. HSE06's solid reservoirs have r²SCAN+rVV10's cells, which are scaled to its own minimum unless they hold layers, chains or molecules. In a limit that is rich in one of the host's elements, the monolayer sets the other's, and no further compound is considered. A method in which the monolayer is unstable against its elements has no such limits. Heights count from the bent sheet, and nearest atoms are in Å from the defect's middle, with z along the normal. Moments are Hirshfeld's. A small v is a vacancy.", "notes": ["HSE06 suits metals poorly, so its formation energies that rest on metallic Pd are less sure, though the levels don't rest on that. In HSE06, r²SCAN+rVV10 and rev-vdW-DF2 that metal has a cohesion of about 3.0, 4.4 and 4.0 eV an atom.", "At the charge +2, HSE06 didn't hold a further hole at the defect.", "In HSE06 the level to the charge -2 lies well inside the conduction band, and isn't listed.", "In the screened hybrid the charge -1 is stable over less than 0.15 eV, which is within the method's error."], "host_values": {"lattice_constants_Å": {"HSE06": [5.681, 5.846], "r²SCAN+rVV10": [5.642, 5.846], "rev-vdW-DF2": [5.678, 5.882]}, "bonds_in_HSE06_Å": {"Se–Se": [2.37], "Pd–Se": [2.43, 2.44]}, "band_gap_eV": {"HSE06": 2.21, "screened hybrid": 2.8, "r²SCAN+rVV10": 1.61, "rev-vdW-DF2": 1.39, "r²SCAN+rVV10 with spin–orbit coupling": 1.6, "G₀W₀ from r²SCAN, on HSE06's structure": 2.54}, "valence_band_from_the_vacuum_eV": {"HSE06": -5.97, "screened hybrid": -6.3, "r²SCAN+rVV10": -5.61, "rev-vdW-DF2": -5.6, "r²SCAN+rVV10 with spin–orbit coupling": -5.61}, "static_screening_length_in_r²SCAN+rVV10_Å": 28.5, "formation_energy_eV_per_formula_unit": {"HSE06": -1.3, "r²SCAN+rVV10": -0.51, "rev-vdW-DF2": -0.38}}, "formation_energy_when_neutral_eV": {"from O₂ gas": {"HSE06": -0.06, "r²SCAN+rVV10": -0.36, "rev-vdW-DF2": -0.44}}, "energy_released_as_the_free_neutral_atom_joins_the_sheet_eV": {"HSE06": 2.77, "r²SCAN+rVV10": 3.19, "rev-vdW-DF2": 3.52}, "charge_with_the_Fermi_level_at_mid_gap": {"HSE06": "0", "screened hybrid": "0", "r²SCAN+rVV10": "0", "rev-vdW-DF2": "0"}, "charges_stable_within_the_gap": {"HSE06": [0], "screened hybrid": [0, -1]}, "charge_transition_levels": [{"transition": "(+1/0)", "caution": "Some of these results are doubtful; see the notes after them.", "from_the_vacuum_eV": {"HSE06": -6.44, "screened hybrid": -6.41}, "above_the_valence_band_eV": {"HSE06": -0.47, "screened hybrid": -0.11}, "below_the_conduction_band_eV": {"HSE06": 2.68, "screened hybrid": 2.91}, "notes_on_the_results": {"caution": ["The defect overlaps its images, so this value depends on the cell's size. At the charge +1 the carrier is lower when spread over the cell in HSE06, where a higher state that holds it is counted."]}}, {"transition": "(0/-1)", "caution": "Some of these results are doubtful; see the notes after them.", "from_the_vacuum_eV": {"HSE06": -3.53, "screened hybrid": -3.58, "r²SCAN+rVV10": -3.6, "rev-vdW-DF2": -3.78, "r²SCAN+rVV10 with spin–orbit coupling": -3.6}, "above_the_valence_band_eV": {"HSE06": 2.45, "screened hybrid": 2.72, "r²SCAN+rVV10": 2.01, "rev-vdW-DF2": 1.81, "r²SCAN+rVV10 with spin–orbit coupling": 2.01}, "below_the_conduction_band_eV": {"HSE06": -0.24, "screened hybrid": 0.08, "r²SCAN+rVV10": -0.4, "rev-vdW-DF2": -0.42, "r²SCAN+rVV10 with spin–orbit coupling": -0.4}, "notes_on_the_results": {"caution": ["At the charge -1 the carrier is lower when spread over the cell in r²SCAN+rVV10, where a higher state that holds it is counted."]}}], "agreement_of_the_methods": "HSE06, r²SCAN+rVV10 and rev-vdW-DF2 agree on the sign of the formation energy from the elements, and span 0.38 eV, or 86% of the largest. HSE06, screened hybrid, r²SCAN+rVV10 and rev-vdW-DF2 agree on its charge at mid-gap. From the vacuum, the 2 functionals' (+1/0) levels span 0.03 eV, or 1% of HSE06's gap. From the vacuum, the 4 functionals' (0/-1) levels span 0.25 eV, or 11% of HSE06's gap.", "states": [{"charge": 1, "method": "HSE06", "net_spin_μB": 1, "structure": "One O lies 0.86 Å beyond the sheet's outer plane of atoms, with 1 Se at 1.69 Å and 1 Pd at 2.02 Å. Of the host's atoms, these have drawn apart: Pd–Se from 2.43 to 3.34 Å. The sheet bends by 0.5 Å across the cell.", "largest_moments_μB": ["Se 0.14", "Se 0.12", "Se 0.05"], "Bader_charges_e": ["O -1.02"], "one_electron_levels_in_the_gap_eV": {"HSE06": ["2.12: up, empty, 54% on Se, 44% on Pd", "2.17: up, empty, 56% on Se, 44% on Pd", "0.18: down, empty, 71% on Se, 28% on Pd", "2.18: down, empty, 56% on Se, 44% on Pd"]}, "charge_correction_eV": 0.62, "nearest_atoms": ["O 0.00 0.00 1.99", "Se -0.53 1.58 1.70", "Pd 0.25 -1.50 0.66", "Se -2.05 -2.14 1.23", "Se 0.65 2.28 -0.25", "Se 2.32 -0.62 -0.34", "Pd -2.68 1.75 0.58", "Pd 2.93 1.61 0.36"]}, {"charge": 0, "method": "HSE06", "net_spin_μB": 0, "structure": "One O lies 0.87 Å beyond the sheet's outer plane of atoms, with 1 Se at 1.70 Å and 1 Pd at 2.03 Å. Of the host's atoms, these have drawn apart: Pd–Se from 2.44 to 3.29 Å. The sheet bends by 0.3 Å across the cell.", "Bader_charges_e": ["O -1.03"], "one_electron_levels_in_the_gap_eV": {"HSE06": [], "r²SCAN+rVV10 with spin–orbit coupling": []}, "nearest_atoms": ["O 0.00 0.00 1.88", "Se 1.58 -0.44 1.46", "Pd -1.43 0.50 0.52", "Se -0.74 2.76 1.10", "Se 2.15 1.05 -0.34", "Se -0.57 -3.18 1.06", "Se -1.82 -1.74 -0.36", "Pd 1.66 -2.53 0.26"], "next_states_found": [{"higher_by_eV": {"HSE06": 0.11}, "net_spin_μB": 0, "structure": "One O lies 1.44 Å beyond the sheet's outer plane of atoms, leaning from its nearest atom, with 1 Se at 1.63 Å."}, {"higher_by_eV": {"HSE06": 0.15}, "net_spin_μB": 0, "structure": "One O lies 0.85 Å beyond the sheet's outer plane of atoms, with 1 Se at 1.69 Å and 1 Pd at 2.03 Å. Of the host's atoms, these have drawn apart: Pd–Se from 2.43 to 3.33 Å. The sheet bends by 0.5 Å across the cell."}]}, {"charge": -1, "method": "HSE06", "net_spin_μB": 1, "structure": "One O lies 1.48 Å beyond the sheet's outer plane of atoms, leaning from its nearest atom, with 1 Se at 1.64 Å.", "largest_moments_μB": ["Pd 0.27", "Pd 0.15", "Se 0.10", "Se 0.06", "Se 0.05"], "Bader_charges_e": ["O -1.02"], "one_electron_levels_in_the_gap_eV": {"HSE06": ["1.76: up, filled, 58% on Se, 39% on Pd", "0.09: down, filled, 71% on Se, 27% on Pd"], "r²SCAN+rVV10 with spin–orbit coupling": ["1.42: filled"]}, "charge_correction_eV": 0.71, "nearest_atoms": ["O 0.00 0.00 2.16", "Se -0.32 -0.46 0.63", "Pd -2.54 0.25 -0.03", "Se 1.01 0.96 -0.91", "Se -1.85 2.47 0.69", "Pd 0.35 -2.75 0.05"], "next_states_found": [{"higher_by_eV": {"HSE06": 0.09}, "net_spin_μB": 1, "structure": "One O lies 0.92 Å beyond the sheet's outer plane of atoms, with 1 Se at 1.68 Å and 1 Pd at 2.16 Å. Of the host's atoms, these have drawn apart: Pd–Se from 2.44 to 3.34 Å. The sheet bends by 0.4 Å across the cell."}]}], "lowest_neutral_shapes_of_the_search": [{"method": "r²SCAN+rVV10, roughly, in the small cell", "above_the_lowest_eV": 0.0, "net_spin_μB": 0, "structure": "One O lies 0.90 Å beyond the sheet's outer plane of atoms, with 1 Se at 1.71 Å and 1 Pd at 2.05 Å. Of the host's atoms, these have drawn apart: Pd–Se from 2.44 to 3.28 Å. The sheet bends by 0.3 Å across the cell."}, {"method": "r²SCAN+rVV10, roughly, in the small cell", "above_the_lowest_eV": 0.15, "net_spin_μB": 0, "structure": "One O lies 0.88 Å beyond the sheet's outer plane of atoms, with 1 Se at 1.70 Å and 1 Pd at 2.04 Å. Of the host's atoms, these have drawn apart: Pd–Se from 2.43 to 3.33 Å. The sheet bends by 0.4 Å across the cell."}, {"method": "r²SCAN+rVV10, roughly, in the small cell", "above_the_lowest_eV": 0.16, "net_spin_μB": 0, "structure": "One O lies 1.43 Å beyond the sheet's outer plane of atoms, leaning from its nearest atom, with 1 Se at 1.64 Å."}, {"method": "r²SCAN+rVV10, roughly, in the small cell", "above_the_lowest_eV": 0.45, "net_spin_μB": 0, "structure": "One O lies 0.52 Å beyond the sheet's outer plane of atoms, bridging two atoms, with 2 Se at 1.82 and 1.84 Å. Of the host's atoms, these have drawn apart: Se–Se from 2.39 to 3.00 Å. The sheet bends by 0.4 Å across the cell."}], "run_times": ["r²SCAN+rVV10 single point in our DFT code (48 atoms): 26 s on 4 vCPUs (AMD EPYC).", "r²SCAN+rVV10 rough relaxations of the search, up to eight in turn, in our DFT code, 17 runs (49 atoms): 112 to 3,228 s each on 4 vCPUs (AMD EPYC, Intel Xeon).", "relaxations with a learned potential, and not DFT (49 atoms): 10 s on one shared H100.", "relaxations with the learned potential PET-MAD, and not DFT (49 atoms): 103 s on 16 vCPUs (AMD EPYC).", "r²SCAN+rVV10 single point in our DFT code, 5 runs (72 to 73 atoms): 35 to 123 s each on 16 vCPUs (AMD EPYC).", "r²SCAN+rVV10 relaxation in our DFT code, 12 runs (73 atoms): 73 to 295 s each on 16 vCPUs (AMD EPYC, Intel Xeon).", "HSE06 single point in our DFT code (72 atoms): 16 s on one H100.", "HSE06 relaxation in our DFT code, 8 runs (73 atoms): 13 to 39 s each on one H200.", "HSE06 relaxation in our DFT code, 4 runs (73 atoms): 268 to 2,789 s each on 16 vCPUs (AMD EPYC, Intel Xeon).", "HSE06 search for a lower electronic state in our DFT code, 2 runs (73 atoms): 44 to 54 s each on one H200.", "screened hybrid single point in our DFT code (72 atoms): 30 s on one H200.", "screened hybrid single point with a search for a lower electronic state in our DFT code, 2 runs (73 atoms): 45 to 103 s each on one H200.", "rev-vdW-DF2 single point in our DFT code (72 atoms): 33 s on 16 vCPUs (AMD EPYC).", "rev-vdW-DF2 relaxation with a search for a lower electronic state in our DFT code, 4 runs (73 atoms): 62 to 318 s each on 16 vCPUs (AMD EPYC, Intel Xeon).", "r²SCAN+rVV10 search for a lower electronic state in our DFT code, 3 runs (73 atoms): 222 to 700 s each on 16 vCPUs (AMD EPYC, Intel Xeon).", "r²SCAN+rVV10 spin–orbit single point in our DFT code (72 atoms): 17 s on one H100.", "r²SCAN+rVV10 spin–orbit single point with a search for a lower electronic state in our DFT code, 2 runs (73 atoms): 20 to 31 s each on one H200.", "HSE06 search for a lower electronic state in our DFT code, 3 runs (73 atoms): 931 to 1,090 s each on 32 vCPUs (AMD EPYC).", "screened hybrid single point with a search for a lower electronic state in our DFT code, 2 runs (73 atoms): 60 to 112 s each on one H100.", "r²SCAN+rVV10 spin–orbit single point with a search for a lower electronic state in our DFT code (73 atoms): 24 s on one H100."]}